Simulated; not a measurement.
{"formula": "Hg2PaBr5", "space_group": "I4/mmm", "property": "orbital make-up of the electronic states", "method": {"name": "r²SCAN+rVV10, with Löwdin's projections of the states", "program": "our DFT code", "known_error": "In our tests on 61 crystals, our DFT code and VASP agreed within 0.05 eV on a centre and 1 point on a share nine times in ten, but another choice of orbitals often changes a share by 10 to 60% of itself, and typically moves a centre by 0.1 eV, or by 0.3 for an early metal's d and 0.7 for a metal's p."}, "notes": ["Our DFT code projects the states on free atoms' orbitals, made orthogonal by Löwdin's method, and our own script averages over energy, so counts and shares are approximate.", "A shell's centre is the mean energy of the middle 80% of its filled states, over all its element's atoms, and its marks are the means around their 10% and 90% points. Its count includes its share of the bonds, so a formally empty shell has one too.", "Energies are from the Fermi level, and states are counted down to −12 eV, or −17 for Hg 5d, Pa 6d and Br 4p. A shell may have gaps between its marks, so its centre is a mean and needn't be a level. Weight in a distant band can pull a mark far out, and the centre too.", "In reality the 5f states of Pa are much changed by spin–orbit coupling and by correlation, which are left out, so their figures are only a rough guide.", "Densities of states are of both spins, and are converged to about 5%, except beside narrow peaks and in dips. Those at the Fermi level are averaged over about 0.1 eV, so beside a steep edge they take in its tail.", "The rest of the states lies in shells that aren't named, such as most elements' outer s, or in no orbital, as between the atoms. Most metals' empty p shells aren't projected on, so their neighbours' counts and shares take in part of that weight.", "The d shell of Pa is wide enough to take in part of the neighbours' states, so its weight in the filled states and at the Fermi level can be too high.", "These states are calculated without spin–orbit coupling, which would split Br 4p and Hg 5d.", "The remaining notes are on the crystal's structure and ground state.", "Few compounds of Pa have been made, so a missing competing phase is likelier than usual.", "A partly filled 5f shell has several states in r²SCAN, and a calculation can end in one that is up to 0.1 eV per atom above the lowest, with another gap and another ranking of the magnetic orders.", "r²SCAN+rVV10 can give a metal moments that are too large, or that the real one lacks, and can choose the wrong order."], "caution": "The crystal's structure or ground state is in some doubt; see the notes after the results.", "values": {"filled_shells": {"Hg 5d": {"electrons_per_atom": 10.0, "centre_eV": -6.44, "lower_mark_eV": -7.2, "upper_mark_eV": -5.9}, "Pa 6d": {"electrons_per_atom": 2.5, "centre_eV": null, "lower_mark_eV": null, "upper_mark_eV": -2.8}, "Pa 5f": {"electrons_per_atom": 1.7, "centre_eV": -2.2, "lower_mark_eV": -3.9, "upper_mark_eV": 0.0}, "Br 4p": {"electrons_per_atom": 5.2, "centre_eV": -3.41, "lower_mark_eV": -4.8, "upper_mark_eV": -2.3}}, "states_at_the_fermi_level_per_eV_per_atom": null, "mean_states_per_eV_per_atom_in_ranges_from_the_fermi_level": {"−1.5 to 0 eV": 0.087, "−0.3 to 0 eV": 0.22, "0 to 0.3 eV": 0.29, "0 to 1.5 eV": 1.02}, "shares_at_the_fermi_level_percent": {"Pa 5f": 89, "the rest": 10}, "states_at_the_fermi_level_per_eV_per_atom_of_its_element": null}, "structure": {"cell": {"a": 10.131, "c": 5.717}, "sites": [["Hg", "4d", 0, 0.5, 0.25], ["Pa", "2a", 0, 0, 0], ["Br", "2b", 0, 0, 0.5], ["Br", "8h", 0.1872, 0.1872, 0]], "relaxed_in": "r²SCAN+rVV10", "starting_structure": "a calculated one from the Alexandria database"}, "ground_state": {"method": "r²SCAN+rVV10", "program": "our DFT code", "energy_above_hull_meV_per_atom": 94, "magnetic_order": "antiferromagnetic", "kind_of_order_is_decided_in_this_method": false}, "notes_on_the_results": {"notes": ["Part of Pa 6d lies far down, among the s bands, which pull its lower mark down to −15.7 eV, and can pull its centre too, which comes out at −5.85 eV, so neither is given as a value.", "No value is given for the states at the Fermi level, since the k-mesh may be too coarse for them.", "Within 1.5 eV of the Fermi level the density of states, per eV and atom and averaged over about 0.1 eV, is highest (3.05) at +1.20 eV.", "The remaining notes are on the crystal's structure and ground state.", "The ground state's moments on protactinium are the spins alone, without the orbital moments that spin–orbit coupling brings. The real moments on protactinium, and their order, may be quite different, or they may vanish.", "The magnetic order is undecided, since the lowest states are too close to rank with confidence.", "r²SCAN puts the filled 5f levels of protactinium too high and the empty ones too low, which can close a gap. Such salts are usually insulators, so the real crystal may well have a gap.", "Spin–orbit coupling takes the ground state's largest spin moment from 0.44 to 0.29 μB."]}, "run_times": {"this_property": ["Our DFT code, r²SCAN+rVV10 single point with density of states (16 atoms, 5×5×5 k-mesh, 10×10×10 k-mesh for the density of states, spin-polarised): 7.0 min on 16 vCPUs (Intel Xeon)."]}}